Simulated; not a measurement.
{"formula": "MgCdZn2Se4", "space_group": "I-42m", "property": "point defect", "of": {"defect": "N on Se's site"}, "method": {"name": "HSE06 supercell at one k-point, with the atoms held where r²SCAN+rVV10 left them after a search in PBEsol, and corrected for its size", "program": "VASP 6.6.1, with our DFT code for the band gap and the permittivities, and pydefect 0.10.1 for the correction", "known_error": "Only two deep acceptors' levels were checked, which were 0.06 and 0.13 eV deeper than measured; it binds localised holes less deeply than our study in r²SCAN, by up to 2 eV in the widest gaps."}, "notes": ["Charges from +3 to −1 were calculated, in a supercell of 48 atoms whose images lie 10.9 Å apart. There, at one mean-value k-point, away from Γ, VASP relaxed 17 defect structures with PBEsol, and then, with r²SCAN+rVV10, the best at each charge that the defect held. A relaxation stops, often at its first step in the second functional, once it is predicted to gain under 4 meV more in the first or 8 meV in the second, and that gain is counted. One that runs out of steps may have up to 50 meV left. The size correction (after Kumagai and Oba) uses a static permittivity of 8.7 to 8.8 by axis.", "Only the nearest neighbours are listed, so longer bonds may be left out.", "The remaining notes are on the crystal's structure and ground state.", "The gap in r²SCAN+rVV10 is typically 20 to 30% too narrow, by our tests."], "caution": "Some of these results are doubtful; see the notes after them.", "structure": {"cell": {"a": 5.795, "c": 11.774}, "sites": [["Mg", "2a", 0, 0, 0], ["Cd", "2b", 0, 0, 0.5], ["Zn", "4d", 0, 0.5, 0.25], ["Se", "8i", 0.2438, 0.2438, 0.1343]], "relaxed_in": "r²SCAN+rVV10", "starting_structure": "a calculated one from the Alexandria database"}, "values": {"host_band_gap_eV": 2.43, "stable_charges": [0, -1], "further_charges_may_be_stable": true, "transition_levels": [{"charges": "0/-1", "above_valence_band_eV": null, "below_conduction_band_eV": null}]}, "ground_state": {"method": "r²SCAN+rVV10", "program": "our DFT code", "energy_above_hull_meV_per_atom": 22, "magnetic_order": "none"}, "notes_on_the_results": {"notes": ["VASP then ran HSE06 on three of the defect's structures and on the perfect cell, with the atoms held. Those are the states that were stable in r²SCAN or might become so, and the hybrid hasn't tested any other charge. The valence-band top is the perfect cell's highest level, moved by r²SCAN's step from its k-point to the true top, and the gap of 2.4 eV is HSE06's by our DFT code.", "As the Fermi level rises through the gap, the defect's charge goes from 0 to −1. (0/−1) isn't settled: at a charge of 0, the study in r²SCAN, with self-interaction taken out, traps its hole, and the hybrid binds it less than that study does, and by under 0.6 eV if at all, on a structure from that study. It isn't known whether the defect can turn positive.", "Counting from the valence-band top, the study from r²SCAN+rVV10's energies, in the same gap, has (0/−1) at 0.34 eV. That study's energy at a charge of 0 isn't plain r²SCAN's, whose self-interaction tends to spread a carrier. The trapped hole's energy is taken from its orbital, as calculated in the same structure without that carrier.", "At a charge of −1, it has 2 Zn at 1.96 Å, 1 Mg at 2.03 Å and 1 Cd at 2.20 Å, where Se had 2 Zn at 2.46 Å, 1 Mg at 2.55 Å and 1 Cd at 2.63 Å.", "With self-interaction taken out, the study in r²SCAN traps a hole 0.34 eV from the valence-band top, at a charge of 0. Methods can differ by half an eV or more on such a carrier, even on one structure.", "These further numbers aren't settled. A state at a charge of 0 isn't counted, since a carrier is bound less than in r²SCAN with its self-interaction taken out. If it is counted, then by HSE06's own states, at 0 and −1, (0/−1) lies 0.20 eV above the valence-band top.", "No starting structure put a second hole into the first one's distortion, so a state with two may lie lower than any here, which would deepen its level or add one.", "HSE06 often makes so wide a gap too narrow, by a few tenths of an eV or, in the widest, by over 2 eV, so levels may lie further from one edge or both than is given, and one just inside the true gap may be missed."]}, "run_times": {"this_property": ["Our DFT code, r²SCAN single point, 2 runs (8 atoms): 9 s (75 k-points) and 13 s (200 k-points) on 4 vCPUs (AMD EPYC).", "Our DFT code, r²SCAN single point with band energies, 2 runs (8 atoms, 75 k-points): 9 s (bands at 3 k-points) and 21 s (bands at 49 k-points) on 4 vCPUs (AMD EPYC).", "Our DFT code, HSE06 single point with band energies (8 atoms, 75 k-points, bands at 1 k-point): 51 s on 16 vCPUs (AMD EPYC).", "Our DFT code, r²SCAN single point with band energies (8 atoms, 5×5×5 k-mesh, bands at 4 k-points): 11 s on 4 vCPUs (AMD EPYC).", "Our DFT code, r²SCAN DFPT Γ-point phonons, permittivity and Born charges with their ground state (8 atoms, 75 k-points, 6×6×6 k-mesh for the density and further k-points of its own for the field's response): 40 s on 16 vCPUs (AMD EPYC).", "pydefect, finite-size charge corrections, 26 runs: 1 to 4 s each on 4 vCPUs (AMD EPYC), summing to 67 s.", "Its runs, timed or not, include those on the perfect crystal, and the semilocal search for the defect's structures."]}}